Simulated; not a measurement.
{"formula": "YCu2O4", "space_group": "I4_1/a", "property": "infrared spectrum", "method": {"name": "r²SCAN, from the harmonic vibrations at Γ and the Born charges, with those charges from Berry phases, and with the electronic permittivity in HSE06", "program": "dft", "known_error": "In our tests of r²SCAN on 200 measured infrared and Raman lines of 41 crystals, half of the frequencies were within 1.6% and nine in ten within 7%, soft ones worst, but no intensity was compared with a measurement; none of those tests was on a magnet."}, "notes": ["In our tests HSE06's electronic permittivity was 5% below the measured one in MnO, and 7 to 25% below PBEsol+U's in four oxides.", "By symmetry, the optical modes are 3Ag + 4Bg + 4Eg, seen in Raman spectra alone; 6Au + 6Eu, seen in infrared spectra alone; and 6Bu, seen in neither.", "Only a few kinds of bond are examined in naming a mode's motion, so it may also stretch others.", "The magnetic order has less symmetry than the atoms, and the modes are averaged over its domains, so any splitting that it causes is left out.", "The lines are at their harmonic, transverse frequencies. Stability away from Γ wasn't calculated. Intensities are areas, averaged over directions and for a mole of the formula as it's written. A relative one has the largest as 100, and is null where symmetry forbids the line. Brackets give the direction of the field that is absorbed. Only the main shares of the kinetic energy are given.", "The remaining notes are on the crystal's structure and ground state.", "r²SCAN can choose the wrong magnetic order, or give one to a crystal that really has none."], "caution": "The crystal's structure or ground state is in some doubt; see the notes after the results.", "structure": {"origin_choice": 2, "cell": {"a": 5.637, "c": 9.561}, "sites": [["Y", "4a", 0, 0.25, 0.125], ["Cu", "8d", 0, 0, 0.5], ["O", "16f", 0.1465, 0.0405, 0.3232]], "relaxed_in": "r²SCAN", "starting_structure": "a calculated one from the Alexandria database"}, "values": {"infrared_active_lines": 12, "strongest_line_cm-1": 499, "its_intensity_km_per_mol": 1060, "total_intensity_km_per_mol": 3423, "highest_polar_longitudinal_frequency_cm-1": 648, "lines": [{"frequency_cm-1": 162, "symmetry": "Au (∥ c)", "relative_intensity": 3, "raman_active": false, "kinetic_energy": "Cu 74%, Y 20%"}, {"frequency_cm-1": 171, "symmetry": "Eu (⊥ c)", "relative_intensity": 6, "raman_active": false, "kinetic_energy": "Cu 66%, Y 33%"}, {"frequency_cm-1": 178, "symmetry": "Bu", "relative_intensity": null, "raman_active": false, "kinetic_energy": "Cu 89%"}, {"frequency_cm-1": 194, "symmetry": "Eg", "relative_intensity": null, "raman_active": true, "kinetic_energy": "Y 98%"}, {"frequency_cm-1": 195, "symmetry": "Au (∥ c)", "relative_intensity": 0, "raman_active": false, "kinetic_energy": "Cu 63%, O 36%"}, {"frequency_cm-1": 199, "symmetry": "Eu (⊥ c)", "relative_intensity": 10, "raman_active": false, "kinetic_energy": "Cu 72%"}, {"frequency_cm-1": 204, "symmetry": "Bu", "relative_intensity": null, "raman_active": false, "kinetic_energy": "Cu 83%, O 17%"}, {"frequency_cm-1": 208, "symmetry": "Au (∥ c)", "relative_intensity": 10, "raman_active": false, "kinetic_energy": "Cu 51%, Y 45%"}, {"frequency_cm-1": 212, "symmetry": "Bg", "relative_intensity": null, "raman_active": true, "kinetic_energy": "Y 100%"}, {"frequency_cm-1": 269, "symmetry": "Eu (⊥ c)", "relative_intensity": 30, "raman_active": false, "kinetic_energy": "Cu 60%, O 21%, Y 19%"}, {"frequency_cm-1": 294, "symmetry": "Ag", "relative_intensity": null, "raman_active": true, "kinetic_energy": "O 100%"}, {"frequency_cm-1": 320, "symmetry": "Bu", "relative_intensity": null, "raman_active": false, "kinetic_energy": "Cu 90%"}, {"frequency_cm-1": 335, "symmetry": "Eg", "relative_intensity": null, "raman_active": true, "kinetic_energy": "O 98%"}, {"frequency_cm-1": 341, "symmetry": "Bg", "relative_intensity": null, "raman_active": true, "kinetic_energy": "O 100%"}, {"frequency_cm-1": 369, "symmetry": "Eu (⊥ c)", "relative_intensity": 39, "raman_active": false, "kinetic_energy": "O 93%"}, {"frequency_cm-1": 425, "symmetry": "Au (∥ c)", "relative_intensity": 21, "raman_active": false, "kinetic_energy": "O 86%"}, {"frequency_cm-1": 447, "symmetry": "Eg", "relative_intensity": null, "raman_active": true, "kinetic_energy": "O 100%", "motion": "stretches Cu–O"}, {"frequency_cm-1": 448, "symmetry": "Bu", "relative_intensity": null, "raman_active": false, "kinetic_energy": "O 91%"}, {"frequency_cm-1": 467, "symmetry": "Bg", "relative_intensity": null, "raman_active": true, "kinetic_energy": "O 100%"}, {"frequency_cm-1": 480, "symmetry": "Ag", "relative_intensity": null, "raman_active": true, "kinetic_energy": "O 100%", "motion": "stretches Cu–O"}, {"frequency_cm-1": 499, "symmetry": "Eu (⊥ c)", "relative_intensity": 100, "raman_active": false, "kinetic_energy": "O 66%, Cu 34%", "motion": "stretches Cu–O"}, {"frequency_cm-1": 513, "symmetry": "Au (∥ c)", "relative_intensity": 32, "raman_active": false, "kinetic_energy": "O 65%, Cu 35%", "motion": "stretches Cu–O"}, {"frequency_cm-1": 522, "symmetry": "Bu", "relative_intensity": null, "raman_active": false, "kinetic_energy": "O 81%, Cu 19%", "motion": "stretches Cu–O"}, {"frequency_cm-1": 531, "symmetry": "Eg", "relative_intensity": null, "raman_active": true, "kinetic_energy": "O 100%", "motion": "stretches Cu–O"}, {"frequency_cm-1": 538, "symmetry": "Ag", "relative_intensity": null, "raman_active": true, "kinetic_energy": "O 100%", "motion": "stretches Cu–O"}, {"frequency_cm-1": 587, "symmetry": "Bg", "relative_intensity": null, "raman_active": true, "kinetic_energy": "O 100%", "motion": "stretches Cu–O"}, {"frequency_cm-1": 593, "symmetry": "Eu (⊥ c)", "relative_intensity": 30, "raman_active": false, "kinetic_energy": "O 82%, Cu 18%", "motion": "stretches Cu–O"}, {"frequency_cm-1": 598, "symmetry": "Au (∥ c)", "relative_intensity": 41, "raman_active": false, "kinetic_energy": "O 81%, Cu 19%", "motion": "stretches Cu–O"}, {"frequency_cm-1": 643, "symmetry": "Bu", "relative_intensity": null, "raman_active": false, "kinetic_energy": "O 90%", "motion": "stretches Cu–O"}]}, "ground_state": {"method": "r²SCAN", "program": "dft", "energy_above_hull_meV_per_atom": 0, "magnetic_order": "antiferromagnetic"}, "notes_on_the_results": {"notes": ["The Born charges, as means over directions and each element's atoms, are 4.06 for Y, 1.68 for Cu and −1.85 for O. A line's dipole needn't follow from the mean Born charges, since their principal values run from 0.81 to 2.39 for Cu.", "The remaining notes are on the crystal's structure and ground state.", "In its magnetic order, a distortion strains the crystal by up to 1.8% and shifts atoms by up to 0.05 Å, which is averaged out in the structure that is given.", "Without a U, the gap in r²SCAN of a compound with moments on an open d shell can be several times too narrow."]}, "run_times": {"this_property": ["r²SCAN finite-difference Γ-point phonons with their ground state (14 atoms, 245 k-points, spin-polarised): 31 min on 16 vCPUs (AMD EPYC).", "r²SCAN single point with Berry-phase polarisation, 22 runs (14 atoms, 7×7×7 k-mesh, spin-polarised): 1.9 to 3.2 min each on 16 vCPUs (AMD EPYC), summing to 54 min.", "HSE06 single point (14 atoms, 60 k-points, spin-polarised): 82 s on 16 vCPUs (Intel Xeon).", "HSE06 DFPT permittivity and Born charges with their ground state (14 atoms, 60 k-points, spin-polarised): 25 min on 32 vCPUs (AMD EPYC).", "Together these used 36 vCPU-hours."]}}